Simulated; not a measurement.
{"formula": "Ti4NiGe3", "space_group": "I4/mcm", "property": "plasma frequency and Fermi velocity", "method": {"name": "r²SCAN", "program": "The DFT code and BoltzTraP2 26.3.1", "known_error": "In our tests on 28 metals, its plasma frequencies missed the measured ones by 13% in the median and were mostly too high, most of all in the magnets Fe and FeSn, at 1.7 and 2.6 times the measured."}, "notes": ["BoltzTraP2 interpolated the bands from 560 irreducible k-points. The sums over the Fermi surface are at 300 K, without spin–orbit coupling. The plasma frequency is Drude's, unscreened. All electrons are taken to have one mean free path λ, which isn't calculated. Correlations that make electrons heavier are left out.", "These are the figures of the magnetic order that is given, and can change much with that order.", "The remaining notes are on the crystal's structure and ground state.", "r²SCAN can give a metal moments that are too large, or that the real one lacks, and can choose the wrong order."], "caution": "The crystal's structure or ground state is in some doubt; see the notes after the results.", "structure": {"cell": {"a": 9.85, "c": 4.958}, "sites": [["Ti", "16k", 0.0843, 0.2218, 0], ["Ni", "4b", 0, 0.5, 0.25], ["Ge", "4a", 0, 0, 0.25], ["Ge", "8h", 0.1506, 0.6506, 0]], "relaxed_in": "r²SCAN", "starting_structure": "a calculated one from the Alexandria database"}, "values": {"plasma_frequency_eV": 2.48, "rms_fermi_velocity_1e5_m_per_s": 2.3, "resistivity_times_mean_free_path_1e-16_ohm_m2": 21.1, "lowest_plasma_frequency_eV": 2.22, "highest_plasma_frequency_eV": 2.94, "resistivity_times_mean_free_path_along_best_axis_1e-16_ohm_m2": 16.2, "resistivity_times_mean_free_path_along_worst_axis_1e-16_ohm_m2": 24.9, "spin_polarisation_of_current_percent": 5}, "ground_state": {"method": "r²SCAN", "program": "dft", "energy_above_hull_meV_per_atom": 103, "magnetic_order": "ferromagnetic", "kind_of_order_is_decided_in_this_method": false}, "notes_on_the_results": {"notes": ["The plasma frequency is 2.22 eV in the ab plane and 2.94 along c, with a root mean square of 2.48.", "The resistivity times λ is 24.9 × 10⁻¹⁶ Ω m² in the ab plane and 16.2 along c, with a harmonic mean of 21.1.", "The mean plasma frequency is 1.80 eV for the majority spin and 1.71 eV for the minority spin, which add in squares. In these sums the two spins have 0.34 and 0.33 states per eV and atom, with root-mean-square velocities of 2.35 and 2.25 × 10⁵ m/s. With one relaxation time, the current's spin polarisation is 5%, in favour of the majority spin.", "The remaining notes are on the crystal's structure and ground state.", "The magnetic order is undecided, since the lowest states are too close to rank with confidence."]}, "run_times": {"this_property": ["r²SCAN single point with band energies, 8 runs (16 atoms, 360 k-points, spin-polarised): from 30 s (bands at 240 k-points) to 2.0 min (bands at 280 k-points) on 16 vCPUs, summing to 11 min.", "BoltzTraP2, band interpolation and Boltzmann transport, 4 runs (16 atoms): from 8 s (23 bands, 110 irreducible k-points) to 12 s (23 bands, 560 irreducible k-points) on 4 vCPUs (Intel Xeon), summing to 40 s.", "Together these used 3.0 vCPU-hours."]}}